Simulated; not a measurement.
{"material": "amorphous SiO₂/largely crystalline HfO₂ with an oxide layer of 75% Ti and 25% Ho", "family": "dipole layers between amorphous silica and largely crystalline hafnia", "design": {"dopant": "Ho", "codopant": "Ti", "share": 75}, "added_cations_1e14_per_cm2": {"Ho": 1.81, "Ti": 5.44}, "method": "Learned potentials made this structure. NEP89 quenched the two films, and PET-MAD relaxed them, and then, with every mass set to 25 u, melted the middle of the stack at 5000 K, held it at 3200 K for 4.5 ps, cooled it to 1400 K in 9 ps and then to 100 K, and relaxed it. r²SCAN in our DFT code at 500 eV (PAW, Γ point, dipole correction) then relaxed it for up to 12 steps, towards 0.12 eV/Å. Atoms tagged 0 stayed where the potentials put them, and those tagged 2 moved as one body. The undoped stacks' and crystalline oxides' values were calculated beforehand in our DFT code, with the same PAW files. A threshold shift is the vacuum step of a blank, which is the same stack with a layer of HfO₂, less this stack's. The learned potential is poor for open 4f shells, so it melted Y in place of Ho, and only the DFT relaxation tells the two apart. There Ho is trivalent, with its 4f electrons held in the core, so their levels are left out of the gap.", "check_against_measurements": "This method missed its check: for six elements, differences between mean shifts were 0.32 V off, where 0.25 was allowed and predicting no change gives 0.44. That supports a large change's direction, and not its size. The other quantities are unchecked. No measured shift was compared for Ho. Measured with Ti alone, in other stacks: about +0.25 V for 1 nm of its oxide (Maeng et al., Applied Physics Letters 96, 082905, 2010).", "limits": "There is no silicon channel, gate metal or fixed charge, and the layer was put at the interface by hand. The potentials have no explicit long-range electrostatics. PET-MAD's energies favour large dipoles more than r²SCAN's do, so it probably exaggerates differences between layers. The slab's free faces can set its gap. The melt's height is fixed by an assumed volume for each oxide, which the added thickness mostly repeats.", "note": "This is one small glass. Its step scatters from glass to glass by 0.6 to 1.2 V, depending on the layer, so only the mean of many is a prediction. A state's shares are as our DFT code divides it among the atoms, and another division would give other shares.", "caution": "Some of these results are doubtful; see the notes after them.", "zero_of_the_shifts": "The blank only adds HfO₂ to HfO₂, which should shift nothing, yet its vacuum step lies 0.26 ± 0.05 V from that of the stack with no layer, for an unknown cause. So the zero of these shifts is unsure by about that much, and those from the blank were mostly more negative than the measured ones. This layer's mean shift is negative from the blank and positive from the stack with no layer, so the calculation doesn't show which way it moves a threshold.", "threshold_shift_of_all_cells_V": {"mean": -0.212, "standard_error": 0.063, "cells": 127, "mean_from_the_stack_with_no_layer": 0.057}, "r2SCAN": {"vacuum_step_hafnia_less_silica_eV": -1.414, "slab_gap_eV": 3.429, "highest_filled_state_shares": {"Si": 0.01, "O": 0.93, "Hf": 0.01, "Ti": 0.04, "Ho": 0.01}, "lowest_empty_state_shares": {"Si": 0.01, "O": 0.2, "Hf": 0.01, "Ti": 0.77, "Ho": 0.0}, "threshold_shift_V": -0.452, "largest_force_left_eV_per_angstrom": 0.112, "dopants": {"Ho": {"effective_coordination_number": 5.47, "oxygen_bond_angstrom": 2.266, "share_of_its_oxygens_on_Si": 0.33, "share_of_its_oxygens_on_Hf": 0.42}, "Ti": {"effective_coordination_number": 4.09, "oxygen_bond_angstrom": 1.857, "share_of_its_oxygens_on_Si": 0.39, "share_of_its_oxygens_on_Hf": 0.39}}, "Si_O_Si_bridges": 43, "oxygens_on_one_Si": 10, "O_O_bonds": 0}, "structure_from_the_learned_potentials": {"cell_angstrom": [10.5, 10.5, 29.0], "elements": "Si O O O O Si O Si O O O O O O O O Si O O O O Si Si O Si Si Si Si O O O O O O O O O Si O O O Si Si O O O Si O Si Si Si Si O O Si O O O O O O O Si Si O O Si Si O Si O O O O O O O Hf O O O O O O Hf Hf Hf Hf Hf Hf Hf O O Hf Hf Hf Hf Hf Hf Hf Hf Hf Hf O O O O O Hf O O O Hf O O Hf O O O O O O O O O O O O O Hf O O Hf O O O O O Hf O O O O O O O O O O O Ti Ti O Ti Ho O Ti O Ho O O Ti O O O Ti O", "tags": "00000110011001011111111110001000100000011011111001110100100101001111111022111212111212111222212111111221221221112122111222122212221122221112211211111111111111111111111", "positions_angstrom": [[9.438, 1.567, 7.41], [3.667, 6.087, 7.569], [10.252, 8.343, 5.789], [7.912, 2.169, 7.562], [0.241, 3.894, 8.691], [2.077, 8.722, 13.936], [7.201, 1.085, 14.171], [0.986, 3.529, 7.317], [6.335, 0.138, 7.324], [5.644, 6.376, 9.252], [6.143, 9.645, 10.338], [3.45, 8.221, 9.092], [4.907, 9.695, 5.432], [4.235, 5.441, 12.539], [9.073, 8.654, 8.288], [5.138, 4.054, 10.3], [9.494, 4.595, 12.616], [7.414, 1.093, 11.519], [9.534, 4.401, 11.007], [4.746, 1.033, 11.493], [3.058, 7.773, 13.091], [6.676, 8.521, 11.41], [7.816, 0.288, 12.889], [0.704, 7.993, 14.488], [9.408, 4.666, 9.436], [6.342, 1.71, 7.679], [2.511, 9.424, 8.502], [1.383, 8.343, 5.992], [1.464, 9.8, 12.857], [2.467, 2.821, 7.44], [5.47, 8.047, 7.372], [5.261, 2.635, 6.863], [0.554, 4.19, 12.996], [9.355, 0.16, 6.629], [1.267, 4.969, 6.643], [10.402, 2.577, 6.554], [9.43, 6.233, 9.029], [3.481, 10.419, 5.844], [10.253, 1.352, 8.804], [1.789, 10.332, 9.578], [5.452, 7.654, 11.984], [2.72, 5.62, 6.322], [4.359, 1.92, 12.778], [7.741, 4.455, 9.143], [6.023, 1.654, 9.278], [9.206, 6.125, 13.094], [5.344, 4.452, 11.898], [7.583, 8.795, 6.044], [6.082, 9.27, 6.509], [6.078, 0.756, 10.609], [4.482, 6.981, 13.112], [9.182, 7.841, 9.641], [2.229, 6.995, 5.559], [0.29, 1.056, 11.276], [9.071, 9.065, 6.7], [2.196, 9.582, 5.274], [2.404, 6.37, 16.476], [1.453, 8.596, 7.598], [3.56, 4.339, 5.656], [7.888, 7.728, 10.62], [3.37, 10.364, 7.484], [10.094, 9.15, 10.313], [4.518, 7.212, 8.381], [3.714, 2.834, 6.343], [2.944, 2.702, 12.578], [6.746, 5.245, 11.521], [0.372, 0.476, 12.774], [6.409, 5.066, 9.888], [4.242, 1.061, 14.114], [0.239, 0.168, 9.918], [5.476, 3.146, 12.88], [3.457, 1.497, 5.413], [0.43, 9.812, 21.7], [3.934, 2.038, 21.908], [8.519, 2.327, 16.15], [2.363, 1.368, 16.312], [3.914, 3.374, 18.037], [7.433, 0.565, 23.288], [5.599, 3.43, 20.069], [7.428, 9.811, 21.701], [0.349, 6.214, 17.951], [9.119, 0.714, 19.741], [2.169, 3.454, 20.04], [5.68, 6.972, 23.719], [7.437, 4.852, 19.63], [3.932, 0.564, 23.287], [9.022, 2.169, 18.22], [7.417, 10.044, 19.618], [2.147, 7.486, 18.199], [2.181, 8.403, 22.184], [9.182, 3.156, 22.204], [9.179, 4.53, 23.673], [2.182, 1.715, 23.724], [9.035, 7.371, 18.193], [5.681, 8.402, 22.184], [0.394, 10.087, 19.563], [3.926, 9.982, 19.592], [5.649, 2.146, 18.373], [5.736, 7.366, 18.511], [3.99, 4.765, 19.576], [2.255, 2.071, 18.186], [7.43, 5.822, 23.298], [3.93, 5.822, 23.298], [3.944, 8.493, 18.162], [9.18, 6.971, 23.719], [5.68, 9.776, 23.651], [5.686, 0.689, 19.846], [2.179, 4.53, 23.673], [5.682, 3.154, 22.205], [7.379, 6.183, 18.064], [8.964, 7.395, 16.141], [2.176, 0.676, 19.678], [0.43, 5.821, 23.297], [4.516, 5.887, 17.846], [3.929, 4.562, 21.719], [0.432, 0.565, 23.287], [9.257, 8.666, 19.934], [2.611, 9.495, 15.252], [0.618, 8.888, 17.861], [0.43, 4.563, 21.718], [5.681, 4.53, 23.672], [7.431, 4.564, 21.718], [2.115, 8.676, 20.026], [0.431, 2.04, 21.908], [9.184, 9.775, 23.652], [2.18, 6.971, 23.717], [5.624, 1.894, 16.261], [3.931, 7.286, 21.902], [0.43, 7.285, 21.9], [9.181, 8.401, 22.184], [9.347, 3.408, 19.895], [7.34, 3.404, 18.257], [2.183, 3.154, 22.204], [9.182, 1.714, 23.726], [7.431, 7.285, 21.901], [7.433, 2.04, 21.91], [5.707, 5.995, 20.02], [7.367, 0.876, 17.97], [0.474, 4.823, 19.595], [5.684, 1.714, 23.726], [2.182, 9.777, 23.652], [2.288, 5.98, 19.562], [9.198, 5.941, 19.779], [3.926, 9.81, 21.699], [5.691, 9.884, 15.978], [8.527, 3.568, 13.412], [0.739, 1.514, 13.993], [4.952, 6.8, 14.619], [4.056, 0.769, 17.976], [2.381, 4.032, 15.276], [1.692, 3.123, 13.807], [4.284, 0.568, 15.887], [6.454, 4.335, 15.334], [9.799, 6.836, 14.708], [4.451, 5.119, 15.803], [7.22, 9.292, 12.732], [7.441, 3.029, 14.798], [5.659, 8.684, 20.093], [0.644, 10.433, 16.018], [8.867, 10.133, 15.998], [10.337, 5.218, 15.387], [1.179, 5.025, 16.484], [9.382, 0.014, 13.148], [0.774, 3.673, 17.82], [0.311, 1.073, 17.946], [7.3, 0.375, 16.051], [7.353, 8.677, 18.151]]}, "structure_after_r2SCAN": {"cell_angstrom": [10.5, 10.5, 29.0], "elements": "Si O O O O Si O Si O O O O O O O O Si O O O O Si Si O Si Si Si Si O O O O O O O O O Si O O O Si Si O O O Si O Si Si Si Si O O Si O O O O O O O Si Si O O Si Si O Si O O O O O O O Hf O O O O O O Hf Hf Hf Hf Hf Hf Hf O O Hf Hf Hf Hf Hf Hf Hf Hf Hf Hf O O O O O Hf O O O Hf O O Hf O O O O O O O O O O O O O Hf O O Hf O O O O O Hf O O O O O O O O O O O Ti Ti O Ti Ho O Ti O Ho O O Ti O O O Ti O", "tags": "00000110011001011111111110001000100000011011111001110100100101001111111022111212111212111222212111111221221221112122111222122212221122221112211211111111111111111111111", "positions_angstrom": [[9.438, 1.567, 7.41], [3.667, 6.087, 7.569], [10.252, 8.343, 5.789], [7.912, 2.169, 7.562], [0.241, 3.894, 8.691], [2.279, 8.8, 13.918], [7.448, 1.069, 14.113], [0.986, 3.529, 7.317], [6.335, 0.138, 7.324], [5.651, 6.376, 9.248], [6.243, 9.64, 10.286], [3.45, 8.221, 9.092], [4.907, 9.695, 5.432], [4.354, 5.43, 12.624], [9.073, 8.654, 8.288], [5.184, 4.069, 10.327], [9.637, 4.615, 12.607], [7.559, 1.058, 11.458], [9.61, 4.401, 11.004], [4.873, 1.015, 11.467], [3.15, 7.735, 13.101], [6.74, 8.522, 11.377], [7.977, 0.243, 12.822], [0.863, 8.227, 14.552], [9.428, 4.668, 9.441], [6.342, 1.71, 7.679], [2.511, 9.424, 8.502], [1.383, 8.343, 5.992], [1.693, 9.874, 12.817], [2.467, 2.821, 7.44], [5.47, 8.047, 7.372], [5.261, 2.635, 6.863], [0.683, 4.136, 12.976], [9.355, 0.16, 6.629], [1.267, 4.969, 6.643], [10.402, 2.577, 6.554], [9.43, 6.233, 9.029], [3.481, 10.419, 5.844], [10.253, 1.352, 8.804], [1.812, 10.35, 9.572], [5.494, 7.671, 11.918], [2.72, 5.62, 6.322], [4.498, 1.898, 12.75], [7.763, 4.451, 9.158], [6.065, 1.668, 9.277], [9.43, 6.179, 13.014], [5.437, 4.457, 11.914], [7.583, 8.795, 6.044], [6.082, 9.27, 6.509], [6.195, 0.744, 10.578], [4.606, 7.002, 13.105], [9.223, 7.838, 9.632], [2.229, 6.995, 5.559], [0.366, 1.075, 11.263], [9.071, 9.065, 6.7], [2.196, 9.582, 5.274], [2.672, 6.434, 16.366], [1.453, 8.596, 7.598], [3.56, 4.339, 5.656], [7.941, 7.707, 10.618], [3.37, 10.364, 7.484], [10.137, 9.15, 10.297], [4.518, 7.212, 8.381], [3.714, 2.834, 6.343], [3.05, 2.623, 12.593], [6.809, 5.278, 11.519], [0.499, 0.456, 12.74], [6.441, 5.088, 9.895], [4.499, 0.996, 14.054], [0.264, 0.18, 9.911], [5.589, 3.139, 12.868], [3.457, 1.497, 5.413], [0.711, 9.87, 21.568], [4.216, 2.096, 21.776], [8.766, 2.396, 16.071], [2.599, 1.449, 16.167], [4.187, 3.422, 17.887], [7.714, 0.624, 23.157], [5.862, 3.484, 19.931], [7.71, 9.87, 21.57], [0.609, 6.301, 17.842], [9.386, 0.765, 19.635], [2.448, 3.507, 19.9], [5.962, 7.03, 23.588], [7.697, 4.904, 19.507], [4.214, 0.622, 23.155], [9.289, 2.214, 18.116], [7.682, 10.095, 19.496], [2.406, 7.557, 18.086], [2.462, 8.461, 22.052], [9.463, 3.214, 22.072], [9.461, 4.588, 23.542], [2.464, 1.774, 23.592], [9.288, 7.417, 18.098], [5.963, 8.46, 22.052], [0.667, 10.157, 19.443], [4.199, 10.036, 19.465], [5.919, 2.197, 18.235], [6.002, 7.414, 18.373], [4.264, 4.817, 19.438], [2.516, 2.142, 18.046], [7.712, 5.88, 23.167], [4.212, 5.881, 23.166], [4.207, 8.547, 18.04], [9.462, 7.029, 23.588], [5.961, 9.835, 23.519], [5.945, 0.748, 19.713], [2.46, 4.588, 23.541], [5.964, 3.212, 22.073], [7.646, 6.231, 17.959], [9.12, 7.43, 16.043], [2.456, 0.736, 19.539], [0.712, 5.88, 23.165], [4.799, 5.925, 17.714], [4.21, 4.62, 21.587], [0.713, 0.624, 23.156], [9.538, 8.72, 19.807], [2.914, 9.545, 15.208], [0.904, 8.968, 17.737], [0.711, 4.622, 21.586], [5.962, 4.589, 23.541], [7.713, 4.622, 21.586], [2.387, 8.733, 19.9], [0.713, 2.099, 21.777], [9.465, 9.833, 23.52], [2.461, 7.03, 23.586], [5.933, 1.878, 16.126], [4.213, 7.344, 21.771], [0.712, 7.343, 21.769], [9.463, 8.459, 22.053], [9.629, 3.462, 19.773], [7.608, 3.444, 18.157], [2.464, 3.213, 22.072], [9.464, 1.772, 23.594], [7.712, 7.343, 21.77], [7.714, 2.098, 21.778], [5.965, 6.058, 19.898], [7.636, 0.922, 17.867], [0.747, 4.885, 19.471], [5.965, 1.773, 23.595], [2.464, 9.835, 23.521], [2.564, 6.036, 19.428], [9.465, 5.992, 19.667], [4.208, 9.869, 21.568], [5.947, 9.858, 15.925], [8.631, 3.638, 13.406], [0.803, 1.486, 13.985], [5.159, 6.886, 14.584], [4.313, 0.815, 17.834], [2.576, 4.081, 15.193], [1.814, 3.084, 13.818], [4.52, 0.514, 15.811], [6.623, 4.373, 15.338], [9.98, 6.983, 14.606], [4.634, 5.168, 15.696], [7.284, 9.286, 12.702], [7.584, 3.039, 14.805], [5.933, 8.74, 19.958], [0.89, 10.471, 15.941], [9.155, 10.195, 15.933], [10.602, 5.389, 15.254], [1.418, 5.122, 16.362], [9.533, -0.133, 13.044], [1.037, 3.752, 17.694], [0.577, 1.14, 17.833], [7.544, 0.357, 15.978], [7.624, 8.734, 18.03]]}, "notes_on_the_results": {"known_limit": "Where our DFT code holds a lanthanide's 4f shell in the core, it uses pslibrary's PAW files with an added f projector. That projector was set by agreement with VASP, so a repeat in VASP isn't wholly independent. "}, "run_times": ["melt and quench of 2 cells with the learned potential PET-MAD, 64 runs (167 atoms): 1,998 to 6,622 s each on 4 vCPUs (AMD EPYC, Intel Xeon).", "r²SCAN relaxation in our DFT code, 128 runs (167 atoms): 124 to 1,223 s each on 16 vCPUs (AMD EPYC, Intel Xeon).", "HSE06 single point in our DFT code, 4 runs (167 atoms): 518 to 1,206 s each on 16 vCPUs (AMD EPYC, Intel Xeon)."]}